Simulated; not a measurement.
{"formula": "TaS2", "space_group": "R3m", "property": "magnetic ground state among collinear orders", "method": {"name": "r²SCAN+rVV10", "program": "dft", "known_error": "On metals with no moment on V to Ni or in an f shell in our tests, it told rightly whether a magnet has a net moment or is an antiferromagnet in 4 of 7, gave moments to 7 of 18 that have no magnetic order, and made weak magnets' moments several times too large. Its competing phases and elements may have used one too. Put on one zero, their energies agreed within 0.13 meV per atom in nine of ten, but about one magnetic run in fifty ended in another state."}, "notes": ["The moments are spins alone, and a site's is that within a sphere whose radius is about 0.4 of its atom's shortest bond.", "A label such as Ta2 counts that element's sites, in the structure's order.", "The values with spin–orbit coupling rest on a further run, with no atom moved and the spins started along c. All the others leave it out."], "caution": "Some of these results are doubtful; see the notes after them.", "structure": {"cell": {"a": 3.344, "c": 36.002}, "sites": [["Ta", "3a", 0, 0, 0], ["Ta", "3a", 0, 0, 0.166], ["S", "3a", 0, 0, 0.2909], ["S", "3a", 0, 0, 0.4564], ["S", "3a", 0, 0, 0.5423], ["S", "3a", 0, 0, 0.7091]], "relaxed_in": "r²SCAN+rVV10", "starting_structure": "a calculated one from the Materials Project"}, "values": {"magnetic_order": "ferromagnetic", "kind_of_order_is_decided_in_this_method": false, "net_moment_μB_per_formula_unit": 0.25, "magnetisation_T": 0.049, "site_moments_μB": {"Ta2": 0.22}, "spin_polarisation_at_fermi_level_percent": -33, "with_spin_orbit": {"net_spin_moment_μB_per_formula_unit": 0.15}, "without_it_on_the_same_k_points": {"net_spin_moment_μB_per_formula_unit": 0.07}, "list_of_orders": [{"order": "parallel spins", "energy_meV_per_magnetic_atom": 0}, {"order": "no moments", "energy_meV_per_magnetic_atom": 4.4}]}, "ground_state": {"method": "r²SCAN+rVV10", "program": "dft", "energy_above_hull_meV_per_atom": 6}, "notes_on_the_results": {"notes": ["By their coarse meshes of k-points, the list's energies can be several meV off.", "The polarisation is averaged over about 0.1 eV, and is negative since it favours the minority spin.", "The crystal lies 6 meV per atom above another structure of this formula, a measured one (COD 9007815) in space group P6_3/mmc.", "The magnetic order is undecided, since a rougher run with opposed spins, which are slight within the atomic spheres, ended near or below parallel spins and wasn't followed up. The values are for the lowest of the other states. DFT often gives a metal weak moments that the real one lacks, so this one's may not be real.", "No state is clearly lower than this one, of those found from nine collinear starts. The list's distances and energies, per magnetic atom, are from rougher runs with fewer k-points, on the structure relaxed from parallel spins. With the two compared states relaxed and with the full k-points, the best other state lies 7.0 meV per magnetic atom higher. One rougher run, whose opposed spins are slight within the atomic spheres, ended 2.2 meV per magnetic atom below parallel spins, and isn't counted among the other states. So their lead may be smaller. The atoms that count as magnetic here are half of the Ta.", "Its states at the Fermi level have no value with spin–orbit coupling, since the ground state and the further runs with it and without it don't all have the same net moment, which may or may not be the coupling's doing."]}}